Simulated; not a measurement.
{"formula": "LiHP2O6", "space_group": "C2/c", "property": "phonon spectrum", "method": {"name": "harmonic phonons by finite displacements in r²SCAN", "program": "Our DFT code for the forces and phonopy 4.13 for the dynamical matrices, with our own scripts for the force constants, their interpolation and the sums", "known_error": "In our tests of r²SCAN, 11 of 136 crystals with a measured structure had an imaginary mode, and in 7 crystals whose lowest mode was at 20i to 73i cm⁻¹, VASP's lay within 9 cm⁻¹ of it. Those tests had phonopy's usual interpolation, and not this one, which hasn't been tested against measurement. It's least sure for the softest sound waves, which it can make too stiff or too soft, above all in layers, chains or molecules."}, "notes": ["The force constants are from frozen waves at 6 distinct wavevectors, on a superlattice that is at least 9 Å across.", "The LO–TO splitting is from Born charges and ε∞ found by perturbation theory in our DFT code with r²SCAN.", "The optical frequencies at Γ are without the shift of the longitudinal modes.", "The zone's boundary is listed only where a wave doubles the cell.", "A negative frequency is an imaginary one.", "Wavevectors q are in the reciprocal axes of the conventional cell.", "The remaining notes are on the crystal's structure and ground state.", "The gap in r²SCAN is typically 20 to 30% too narrow, by our tests."], "caution": "Some of these results are doubtful; see the notes after them.", "structure": {"cell": {"a": 10.274, "b": 10.514, "c": 4.658, "beta": 109.93}, "sites": [["Li", "4e", 0, 0.198, 0.25], ["H", "4e", 0, 0.6795, 0.25], ["P", "8f", 0.195, 0.4126, 0.6493], ["O", "8f", 0.0809, 0.3162, 0.617], ["O", "8f", 0.1608, 0.1284, 0.2114], ["O", "8f", 0.1601, 0.4636, 0.3079]], "relaxed_in": "r²SCAN", "starting_structure": "a calculated one from the Alexandria database"}, "values": {"has_imaginary_modes": true, "most_imaginary_frequency_cm-1": -541, "most_imaginary_at": "q = (1, 0, 0)", "highest_frequency_cm-1": 1454, "optical_frequencies_at_gamma_cm-1": [-517, -89, 37, 76, 89, 100, 121, 140, 158, 158, 178, 196, 245, 271, 304, 327, 328, 338, 347, 355, 371, 391, 403, 411, 419, 427, 443, 481, 493, 515, 522, 546, 572, 591, 626, 640, 655, 690, 729, 777, 781, 916, 920, 1043, 1074, 1104, 1119, 1151, 1181, 1200, 1248, 1276, 1297, 1320, 1336, 1353, 1356], "highest_longitudinal_frequency_at_gamma_cm-1": 1454, "frequencies_at_zone_boundary_cm-1": {"q = (1, 0, 0)": [-541, 63, 64, 82, 82, 99, 103, 108, 110, 118, 142, 142, 160, 173, 219, 236, 260, 277, 293, 327, 347, 351, 362, 382, 401, 416, 422, 447, 450, 450, 461, 495, 511, 539, 558, 573, 606, 621, 627, 633, 688, 769, 787, 913, 916, 996, 1044, 1083, 1152, 1161, 1167, 1179, 1195, 1207, 1272, 1305, 1328, 1332, 1346, 1390], "q = (1/2, 1/2, 0)": [-516, 37, 49, 49, 92, 97, 101, 104, 119, 123, 136, 148, 163, 174, 217, 224, 271, 282, 322, 330, 336, 354, 361, 367, 389, 396, 410, 443, 455, 467, 495, 511, 512, 535, 537, 592, 598, 627, 631, 646, 696, 776, 779, 900, 916, 943, 1041, 1084, 1113, 1155, 1183, 1196, 1208, 1247, 1288, 1290, 1319, 1329, 1363, 1370], "q = (1/2, 1/2, 1/2)": [-377, -272, 69, 76, 86, 94, 100, 113, 124, 131, 136, 161, 191, 201, 271, 281, 282, 285, 296, 308, 324, 332, 334, 360, 377, 396, 420, 422, 459, 462, 485, 493, 526, 528, 561, 573, 578, 589, 625, 632, 730, 735, 758, 771, 1036, 1040, 1074, 1077, 1131, 1136, 1153, 1155, 1190, 1276, 1276, 1299, 1315, 1328, 1369, 1386], "q = (1, 0, 1/2)": [-339, -339, 63, 63, 74, 74, 105, 105, 119, 119, 146, 146, 206, 206, 276, 276, 294, 294, 297, 297, 317, 317, 354, 354, 379, 379, 433, 433, 442, 442, 493, 493, 525, 525, 564, 564, 580, 580, 649, 649, 726, 726, 767, 767, 1036, 1036, 1077, 1077, 1133, 1133, 1159, 1159, 1210, 1210, 1298, 1298, 1319, 1319, 1386, 1386], "q = (0, 0, 1/2)": [-338, -338, 73, 73, 86, 86, 103, 103, 134, 134, 155, 155, 196, 196, 262, 262, 282, 282, 312, 312, 333, 333, 350, 350, 389, 389, 427, 427, 448, 448, 497, 497, 541, 541, 565, 565, 579, 579, 603, 603, 741, 741, 762, 762, 1044, 1044, 1072, 1072, 1130, 1130, 1153, 1153, 1217, 1217, 1293, 1293, 1329, 1329, 1376, 1376]}, "dispersion_cm-1": {"(ζ, 0, 0)": {"ζ = 0": [-517, 0, 0, 0, 37, 76, 89, 100, 115, 121, 157, 158, 168, 178, 226, 245, 271, 306, 327, 328, 338, 347, 359, 371, 391, 403, 411, 427, 443, 481, 492, 515, 521, 530, 546, 571, 591, 626, 655, 659, 690, 777, 781, 914, 916, 1043, 1062, 1074, 1104, 1151, 1181, 1194, 1238, 1248, 1276, 1297, 1320, 1336, 1353, 1386], "ζ = 1/2*": [-526, 47, 51, 63, 86, 87, 100, 104, 120, 124, 148, 154, 156, 173, 221, 230, 268, 291, 311, 333, 344, 349, 361, 379, 381, 403, 406, 442, 453, 470, 493, 505, 513, 535, 536, 593, 598, 625, 634, 640, 694, 772, 785, 913, 916, 1032, 1041, 1080, 1115, 1155, 1182, 1189, 1200, 1244, 1286, 1296, 1317, 1336, 1349, 1390], "ζ = 1": [-541, 63, 64, 82, 82, 99, 103, 108, 110, 118, 142, 142, 160, 173, 219, 236, 260, 277, 293, 327, 347, 351, 362, 382, 401, 416, 422, 447, 450, 450, 461, 495, 511, 539, 558, 573, 606, 621, 627, 633, 688, 769, 787, 913, 916, 996, 1044, 1083, 1152, 1161, 1167, 1179, 1195, 1207, 1272, 1305, 1328, 1332, 1346, 1390]}, "(0, ζ, 0)": {"ζ = 0": [-517, -89, 0, 0, 0, 37, 76, 89, 100, 121, 140, 158, 160, 179, 197, 245, 271, 304, 328, 338, 339, 355, 371, 386, 391, 403, 411, 419, 432, 455, 481, 493, 515, 522, 546, 572, 612, 626, 640, 655, 690, 729, 781, 784, 916, 920, 1043, 1083, 1119, 1151, 1181, 1191, 1200, 1248, 1276, 1309, 1320, 1342, 1353, 1356], "ζ = 1/2*": [-541, 37, 50, 54, 55, 74, 94, 102, 113, 123, 133, 141, 169, 176, 208, 239, 264, 294, 312, 327, 346, 358, 359, 383, 400, 403, 416, 434, 443, 455, 465, 496, 513, 537, 546, 573, 608, 626, 627, 643, 690, 765, 786, 868, 916, 926, 1043, 1083, 1121, 1156, 1184, 1185, 1197, 1234, 1274, 1306, 1325, 1332, 1351, 1375], "ζ = 2/3*": [-544, 49, 58, 69, 70, 95, 98, 106, 110, 118, 139, 140, 167, 175, 213, 237, 262, 286, 302, 327, 347, 354, 360, 382, 401, 409, 419, 441, 446, 457, 460, 496, 512, 538, 551, 573, 607, 623, 627, 639, 689, 767, 786, 904, 916, 947, 1044, 1083, 1126, 1158, 1182, 1185, 1194, 1223, 1273, 1306, 1328, 1329, 1349, 1383], "ζ = 1": [-541, 63, 64, 82, 82, 99, 103, 108, 110, 118, 142, 142, 160, 173, 219, 236, 260, 277, 293, 327, 347, 351, 362, 382, 401, 416, 422, 447, 450, 450, 461, 495, 511, 539, 558, 573, 606, 621, 627, 633, 688, 769, 787, 913, 916, 996, 1044, 1083, 1152, 1161, 1167, 1179, 1195, 1207, 1272, 1305, 1328, 1332, 1346, 1390]}, "(0, 0, ζ)": {"ζ = 0": [-517, 0, 0, 0, 37, 76, 89, 98, 100, 121, 157, 157, 158, 178, 235, 245, 271, 304, 327, 328, 338, 347, 365, 371, 391, 403, 411, 422, 427, 443, 481, 515, 521, 546, 555, 571, 591, 626, 655, 685, 690, 751, 777, 781, 916, 1030, 1043, 1074, 1104, 1121, 1151, 1181, 1226, 1248, 1276, 1297, 1320, 1336, 1353, 1394], "ζ = 1/4*": [-457, -132, 54, 54, 67, 90, 99, 119, 125, 128, 131, 156, 183, 202, 235, 255, 275, 285, 306, 328, 336, 339, 349, 362, 378, 390, 406, 431, 440, 454, 499, 500, 537, 554, 556, 557, 586, 615, 620, 647, 696, 727, 778, 784, 998, 1041, 1054, 1067, 1109, 1122, 1147, 1178, 1223, 1234, 1281, 1300, 1319, 1343, 1354, 1391], "ζ = 1/2": [-338, -338, 73, 73, 86, 86, 103, 103, 134, 134, 155, 155, 196, 196, 262, 262, 282, 282, 312, 312, 333, 333, 350, 350, 389, 389, 427, 427, 448, 448, 497, 497, 541, 541, 565, 565, 579, 579, 603, 603, 741, 741, 762, 762, 1044, 1044, 1072, 1072, 1130, 1130, 1153, 1153, 1217, 1217, 1293, 1293, 1329, 1329, 1376, 1376]}}, "density_of_states": {"bin_width_cm-1": 100, "percent_of_modes": [8, 12, 8, 13, 10, 9, 5, 5, 1, 2, 5, 8, 5, 7, 0], "percent_imaginary": 2.7}, "mean_frequency_cm-1": null, "zero_point_energy_meV_per_atom": null, "vibrational_entropy_J_per_K_mol_atoms": null, "isochoric_heat_capacity_J_per_K_mol_atoms": null}, "ground_state": {"method": "r²SCAN", "program": "our DFT code", "energy_above_hull_meV_per_atom": 18, "magnetic_order": "none"}, "notes_on_the_results": {"notes": ["For the interpolation, each force constant, apart from the dipoles' part, which is summed by Ewald's method, is shared among its pair's periodic images, with weights that fall as the seventh power of their distance, and the shares are then adjusted to meet Born and Huang's conditions of rotational invariance and zero stress. That leaves the modes at the superlattice's own wavevectors as they were calculated.", "There are imaginary modes at 6 of the 6 wavevectors that were calculated. The lowest calculated mode is 541i cm⁻¹ at the zone-boundary point q = (1, 0, 0). It has 63% of its kinetic energy on H, 19% on P and 11% on O. H moves furthest. So the crystal would distort at 0 K, unless zero-point motion prevents it. Heat can make such a structure stable, which harmonic phonons can't show.", "The sums over the modes don't count as values, since they need every mode to be real. With every imaginary mode, which is 2.7% of all, taken as a real one of the same size, the sums over the zone give a mean frequency of 591 cm⁻¹, a zero-point energy of 110.0 meV per atom, and at 298 K an entropy of 14.7 and a heat capacity of 14.4 J/(K·mol of atoms).", "The dispersion's lines are in the reciprocal axes of the conventional cell, and run from Γ up to the wave that doubles the primitive cell. A point with * is interpolated, which is least sure for the lowest branches, and can make a real mode imaginary, or an imaginary one real. At ζ = 0 the longitudinal modes have their shift for that direction. On a superlattice under 10 Å across, a low mode with * can be off by half or more, as one was in our test of HfVGe. A mode with * that lies below the lowest calculated one may be the interpolation's own error."]}, "run_times": {"this_property": ["Our DFT code, r²SCAN single point, 33 runs (20 atoms, 64 k-points): 18 to 36 s each on 4 vCPUs (Intel Xeon), summing to 13 min.", "Our DFT code, r²SCAN single point, 106 runs (40 atoms, 32 k-points): 9 to 44 s each on 16 vCPUs, summing to 30 min.", "Our DFT code, r²SCAN DFPT permittivity and Born charges with their ground state (20 atoms, 36 k-points, further k-points of its own for the field's response): 12 s on 16 vCPUs (Intel Xeon).", "phonopy, phonon spectrum and thermal properties from given force constants (20 atoms): 8 s on 4 vCPUs (AMD EPYC).", "phonopy, phonon spectrum and thermal properties from given force constants (20 atoms): 39 s on 1 vCPU (Intel Xeon).", "phonopy, phonon density of states from given force constants (20 atoms): 12 s on 1 vCPU (Intel Xeon).", "phonopy, phonon dispersion from given force constants (20 atoms): 1 s on 1 vCPU (Intel Xeon).", "Together these used 8.9 vCPU-hours."]}}